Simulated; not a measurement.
{"formula": "SrGeV2O8", "space_group": "P-3", "property": "refractive index and optical absorption", "method": {"name": "r²SCAN by independent particles, moved to HSE06's gap, without excitons, local fields, phonons or spin–orbit coupling", "program": "dft", "known_error": "In our tests on 54 crystals with direct gaps over 1.2 eV, it missed the refractive index measured below the gap by 3% on average, while Abbe numbers were about a quarter too high, and absorption near the edge was often only half the measured."}, "notes": ["The onsets share the error of HSE06's gap. In our tests on 35 oxides of early transition metals to which it gave over 4 eV, HSE06's gap was always wider than the measured one, mostly an edge of absorption, by 1.0 eV on average.", "The remaining notes are on the crystal's structure and ground state.", "In our tests on thirteen oxides of pentavalent V, the gap in r²SCAN was from 13% narrower than the measured one to 30% wider, and more often wider."], "caution": "The crystal's structure or ground state is in some doubt; see the notes after the results.", "values": {"refractive_index_at_long_wavelengths": 1.96, "electronic_permittivity": 3.86, "refractive_index_at_589_nm": 2.01, "refractive_index_at_589_nm_by_polarisation": {"across c": 1.99, "along c": 2.05}, "birefringence_at_long_wavelengths": 0.054, "birefringence_at_589_nm": 0.056, "abbe_number": 27, "onset_of_direct_absorption_at_1_per_μm_eV": 4.94, "onset_above_band_gap_eV": 0.13, "onset_of_direct_absorption_at_10_per_μm_eV": 5.17, "direct_absorption_at_589_nm_per_μm": 0, "efficiency_of_an_ideal_solar_cell_0.5_μm_thick_by_direct_absorption_percent": 0.0}, "structure": {"cell": {"a": 5.257, "c": 6.795}, "sites": [["Sr", "1a", 0, 0, 0], ["Ge", "1b", 0, 0, 0.5], ["V", "2d", "1/3", "2/3", 0.2613], ["O", "2d", "1/3", "2/3", 0.0199], ["O", "6g", 0.0802, 0.3123, 0.3315]], "relaxed_in": "r²SCAN", "starting_structure": "a calculated one from the Alexandria database"}, "ground_state": {"method": "r²SCAN", "program": "dft", "energy_above_hull_meV_per_atom": 27, "magnetic_order": "none"}, "notes_on_the_results": {"notes": ["Every transition is moved up by 1.19 eV, which makes the least direct gap 4.90 eV, as in HSE06. The band gap in HSE06 is 4.81 eV, and without phonons nothing is absorbed between the two.", "The transition across r²SCAN's least direct gap, at M, is forbidden or nearly so: its Kane energy 2|p|²/m is under 0.01 eV. The first transition at that point whose mean Kane energy is 1 eV or more lies 2.03 eV higher.", "The polarisations' onsets lie close together: their spread, from where one reaches 1 per μm to where all do, is 0.04 eV.", "Up to 12 eV, the mean ε₂, smoothed by 0.1 eV, has 5 peaks, of which the lowest in energy and the most prominent are 4.2 at 5.5 eV, 4.3 at 5.9 eV, 5.6 at 7.4 eV and 5.0 at 9.7 eV.", "The remaining notes are on the crystal's structure and ground state.", "The crystal lies 27 meV per atom above another structure of this formula, one built by analogy with a form of SrGeP₂O₈, in space group C2/c."]}, "run_times": {"this_property": ["HSE06 single point with band energies (12 atoms, 36 k-points, bands at 3 k-points): 13 s on 16 vCPUs (AMD EPYC).", "r²SCAN single point with independent-particle optics (12 atoms, 108 k-points, 100 bands, k·p interpolation between the k-points): 40 s on 4 vCPUs (AMD EPYC).", "r²SCAN single point with independent-particle optics (12 atoms, 108 k-points, 1 k-point for the optics, 36 empty bands): 14 s on 4 vCPUs (AMD EPYC).", "Together these used 7.1 vCPU-minutes."]}}